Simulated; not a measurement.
{"formula": "TlCd(NO2)3", "space_group": "R3", "property": "spin–orbit splittings at the band edges", "method": {"name": "r²SCAN with spin–orbit coupling", "program": "dft", "known_error": "In our tests on 11 semiconductors with no atom heavier than tellurium, r²SCAN's split-off energies were typically 5% under the measured ones (in Carrier and Wei, arXiv:cond-mat/0403409), while its gaps are usually too narrow, and its spin splittings have had only one test against measurement (Sakano et al., arXiv:1205.3005)."}, "notes": ["The bands, and so the gap, were made self-consistent with spin–orbit coupling, with no atom moved.", "Coordinates of k are in the reciprocal axes of the conventional cell.", "The remaining notes are on the crystal's structure and ground state.", "The gap of an oxide of Zn, Cd, In or tetravalent Sn in r²SCAN is often half the real one.", "With spin–orbit coupling a gap in r²SCAN is usually too narrow, so it needn't be nearer the real one than the gap without."], "caution": "The crystal's structure or ground state is in some doubt; see the notes after the results.", "values": {"r²SCAN_gap_without_the_coupling_eV": 2.47, "r²SCAN_gap_with_the_coupling_eV": 2.33, "valence_top_at": "Γ", "conduction_bottom_at": "near k = (0, 0, 0.25)", "valence_spin_splitting_meV": 0, "valence_spin_splitting_coefficient_α_eV_Å": "under 0.05", "conduction_spin_splitting_meV": 170, "conduction_spin_splitting_coefficient_α_eV_Å": 0.49}, "structure": {"cell": {"a": 7.615, "c": 9.151}, "sites": [["Tl", "3a", 0, 0, 0], ["Cd", "3a", 0, 0, 0.4758], ["N", "9b", 0.1699, 0.7814, 0.32], ["O", "9b", 0.0013, 0.7671, 0.2945], ["O", "9b", 0.1119, 0.3764, 0.4265]], "relaxed_in": "r²SCAN", "starting_structure": "a calculated one from the Materials Project"}, "ground_state": {"method": "r²SCAN", "program": "dft", "energy_above_hull_meV_per_atom": 106, "magnetic_order": "none"}, "notes_on_the_results": {"notes": ["Without the coupling, neither edge is a threefold level that lies clear of the other bands, so no split-off energy is given.", "Spins at the valence edge: the band's two branches lie within 1 meV of each other. Near Γ they have no splitting that is linear in k, or one with a coefficient under 0.05 eV Å. The fit gives about 0.041, which is too small to be resolved here.", "Spins at the conduction edge: the band's two branches lie 167 meV apart. The edge lies 0.172 Å⁻¹ from Γ, where time reversal makes them meet, and 34 meV lower than the band there. Near Γ they part by 2αk, with a linear coefficient α of 0.49 eV Å along [0 0 1] and 0.17 across it. The spins keep mostly to one axis, along [0 0 1]. Their component along it makes up 98% of their squared length, with each direction of k weighted by its splitting squared. But the spin–orbit field that splits the branches keeps less to one axis than the spins do, since they follow it more fully along some axes than along others. The field's share, which is the largest α² over the sum of α² along α's three principal axes, is 80%, and counts as the overall share. Rashba's pattern makes up 0% of the spins' squared length, with the same weights.", "The remaining notes are on the crystal's structure and ground state.", "Learned potentials relaxed some other structures of this formula and put them higher, and DFT didn't calculate them, so one may still be lower."]}, "run_times": {"this_property": ["r²SCAN+SOC single point with band energies (11 atoms, 54 k-points, with a search for the band edges over many further k-points): 17 s on 16 vCPUs (AMD EPYC)."]}}